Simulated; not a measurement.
{"formula": "NiCoMnSe3", "space_group": "P2_1/m", "property": "magnetic ground state among collinear orders", "method": {"name": "r²SCAN+rVV10", "program": "dft", "known_error": "On metals of V to Ni other than oxides and halides in our tests, it told rightly whether a magnet has a net moment or is an antiferromagnet in 82 of 96, made strong magnets' net moments 14% too large on average, and gave moments to 13 of 22 that have no magnetic order. Its competing phases and elements may have used one too. Put on one zero, their energies agreed within 0.13 meV per atom in nine of ten, but about one magnetic run in fifty ended in another state."}, "notes": ["The moments are spins alone, and a site's is that within a sphere whose radius is about 0.4 of its atom's shortest bond.", "A label such as Se1 counts that element's sites, in the structure's order.", "Without a U, r²SCAN+rVV10 can turn an insulating sulfide or selenide with moments into a metal, as r²SCAN did GaV₄S₈ in our tests, though most such metals had no gap in HSE06 either.", "r²SCAN+rVV10 can give a metal moments that are too large, or that the real one lacks, and can choose the wrong order."], "caution": "Some of these results are doubtful; see the notes after them.", "structure": {"cell": {"a": 6.816, "b": 3.59, "c": 9.54, "beta": 102.09}, "sites": [["Ni", "2e", 0.0511, 0.25, 0.4222], ["Co", "2e", 0.596, 0.25, 0.0841], ["Mn", "2e", 0.2249, 0.25, 0.7018], ["Se", "2e", 0.5762, 0.25, 0.8335], ["Se", "2e", 0.7292, 0.25, 0.4985], ["Se", "2e", 0.941, 0.25, 0.1723]], "relaxed_in": "r²SCAN+rVV10", "starting_structure": "a calculated one from the Open Quantum Materials Database"}, "values": {"magnetic_order": "antiferromagnetic", "kind_of_order_is_decided_in_this_method": true, "net_moment_μB_per_formula_unit": 0.0, "site_moments_μB": {"Ni": [0.74, -0.74], "Co": [1.94, -1.94], "Mn": [3.68, -3.68], "Se1": [0.13, -0.13], "Se2": [0.13, -0.13], "Se3": [0.13, -0.13]}, "list_of_orders": [{"order": "the ground state's order (spins opposed in none of the Co–Co pairs at 2.62 Å, all of the Co–Mn pairs at 2.72 Å and none at 6.14 Å)", "energy_meV_per_magnetic_atom": -67}, {"order": "Co opposed to Mn (spins opposed in none of the Co–Co pairs at 2.62 Å, all of the Co–Mn pairs at 2.72 Å and all at 6.14 Å)", "energy_meV_per_magnetic_atom": -59}, {"order": "spins opposed in all of the Co–Co pairs at 2.62 Å, all of the Co–Mn pairs at 2.72 Å and all at 6.14 Å", "energy_meV_per_magnetic_atom": -33}, {"order": "parallel spins on Co and Mn with Ni opposed", "energy_meV_per_magnetic_atom": 0}]}, "ground_state": {"method": "r²SCAN+rVV10", "program": "dft", "energy_above_hull_meV_per_atom": 109}, "notes_on_the_results": {"notes": ["By their coarse meshes of k-points, the list's energies can be several meV off.", "Spins are parallel out to 2.58 Å, and opposed in all of the Mn–Ni pairs at 2.69 Å and in all of the Co–Mn pairs at 2.80 Å.", "This is the lowest state found from 48 collinear starts. The list's distances and energies, per Ni or Co or Mn atom, are from rougher runs with fewer k-points, on the structure relaxed from parallel spins. With the two compared states relaxed and with the full k-points, this state lies 95 meV per Ni or Co or Mn atom below the state whose large Co and Mn spins are parallel. The list leaves out further states, from −32 up."]}}